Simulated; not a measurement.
{"formula": "AgAsO3", "space_group": "C2/c", "property": "band gap", "method": {"name": "HSE06, without phonons or spin–orbit coupling, but for the values that name the coupling", "program": "dft", "known_error": "In our tests on 80 compounds of Cu or Ag, HSE06 missed the measured gap by 0.35 eV on average, and was usually too narrow."}, "notes": ["HSE06's band edges were sought on its k-mesh, at points where the ground state's bands lie at or near their edges, and where its own levels pointed to a narrower gap. So a place that symmetry doesn't fix is usually taken from those bands, and is only rough.", "Coordinates of k are in the reciprocal axes of the conventional cell."], "caution": "The crystal's structure or ground state is in some doubt; see the notes after the results.", "values": {"band_gap_eV": 2.31, "gap_type": "indirect", "valence_top_at": "near k = (0.92, 0, −0.31)", "conduction_bottom_at": "Γ", "least_direct_gap_eV": 2.51, "least_direct_gap_at": "Γ", "band_gap_with_spin_orbit_eV": 2.26}, "structure": {"cell": {"a": 10.897, "b": 10.509, "c": 5.085, "beta": 100.75}, "sites": [["Ag", "4e", 0, 0.1014, 0.25], ["Ag", "4e", 0, 0.7263, 0.25], ["As", "8f", 0.212, 0.4113, 0.2586], ["O", "8f", 0.1339, 0.0855, 0.6839], ["O", "8f", 0.135, 0.2807, 0.1542], ["O", "8f", 0.1529, 0.4601, 0.5439]], "relaxed_in": "r²SCAN", "starting_structure": "a calculated one from the Alexandria database"}, "ground_state": {"method": "r²SCAN", "program": "dft", "energy_above_hull_meV_per_atom": 39, "band_gap_eV": 1.09, "magnetic_order": "none"}, "notes_on_the_results": {"notes": ["The gap with spin–orbit coupling is HSE06's, less the 0.05 eV that the coupling takes from the gap in r²SCAN on this structure.", "The remaining notes are on the crystal's structure and ground state.", "The crystal lies 39 meV per atom above another structure of this formula, one from the Materials Project in space group R-3."]}, "run_times": {"this_property": ["HSE06 single point with band energies (20 atoms, 75 k-points, bands at 8 k-points): 57 s on 16 vCPUs (AMD EPYC).", "r²SCAN+SOC single point with band energies (20 atoms, 36 k-points, with a search for the band edges over many further k-points): 22 s on 16 vCPUs (AMD EPYC).", "Together these used 21 vCPU-minutes.", "Of these, the runs added for a study of the band edges with spin–orbit coupling (methods run: r²SCAN+SOC) used 5.9 vCPU-minutes.", "A calculation may also rest on runs that weren't added for it."]}}